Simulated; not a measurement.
{"formula": "Sb5O7I", "space_group": "P2_1/c", "property": "relaxed structure and ground state", "method": {"name": "revPBE+D3", "program": "dft", "in_general": "The crystal is relaxed with density functional theory in a plane-wave PAW code, using revPBE+D3, with spin. That is revPBE, a GGA functional, with the D3(BJ) correction for dispersion forces. DFT starts from a learned potential's guess (PET-MAD or PET-OMat) where that lies near the starting structure, and from the starting structure too where the guess goes far. A few collinear magnetic orders are tried wherever a moment survives, and the relaxation keeps the starting symmetry unless such an order lowers it. All this is at 0 K, for perfectly ordered crystals, without zero-point energy, spin–orbit coupling or a Hubbard U.", "caveats": ["Spin–orbit coupling, which is left out, may narrow this gap. In our tests on 207 iodides, pooled over methods from PBE and r²SCAN to hybrids and G₀W₀, it took 0.2 eV off the gap in the median, and up to 0.5."]}, "structure": {"cell": {"a": 6.732, "b": 12.483, "c": 13.326, "beta": 121.19}, "sites": [["Sb", "4e", 0.0375, 0.2369, 0.0982], ["Sb", "4e", 0.328, 0.239, 0.4309], ["Sb", "4e", 0.3271, 0.5427, 0.0826], ["Sb", "4e", 0.3261, 0.5395, 0.5688], ["Sb", "4e", 0.3366, 0.744, 0.2549], ["O", "4e", 0.0087, 0.607, 0.499], ["O", "4e", 0.1019, 0.6695, 0.0452], ["O", "4e", 0.3383, 0.2463, 0.5873], ["O", "4e", 0.3852, 0.67, 0.4922], ["O", "4e", 0.45, 0.6231, 0.7174], ["O", "4e", 0.4726, 0.611, -0.0006], ["O", "4e", 0.4698, 0.1376, 0.2755], ["I", "4e", 0.0403, 0.0058, 0.7453]], "relaxed_in": "revPBE+D3", "starting_structure": "a measured one from the Crystallography Open Database", "before_relaxation": {"space_group": "P2_1/c", "cell": {"a": 6.772, "b": 12.726, "c": 13.392, "beta": 120.1}, "sites": [["Sb", "4e", 0.0404, 0.2379, 0.0939], ["Sb", "4e", 0.3243, 0.2419, 0.4316], ["Sb", "4e", 0.3278, 0.5523, 0.0819], ["Sb", "4e", 0.3326, 0.5504, 0.5758], ["Sb", "4e", 0.3494, 0.7447, 0.2619], ["O", "4e", 0.0258, 0.6164, 0.5074], ["O", "4e", 0.0916, 0.6661, 0.0389], ["O", "4e", 0.3351, 0.2486, 0.5853], ["O", "4e", 0.4076, 0.6659, 0.4989], ["O", "4e", 0.4617, 0.6346, 0.7175], ["O", "4e", 0.4736, 0.62, 0.0048], ["O", "4e", 0.4847, 0.141, 0.2787], ["I", "4e", 0.0305, 0.0048, 0.746]]}}, "values": {"volume_Å3_per_atom": 18.42, "density_g_per_cm3": 5.88, "formation_energy_eV_per_atom": -1.154, "band_gap_eV": 2.53, "least_direct_gap_eV": 2.53, "magnetic_order": "none"}, "measured": ["Measured at an unlisted temperature: a = 6.772 Å, b = 12.726 Å, c = 13.392 Å and β = 120.10° (Krämer, Acta Crystallographica B 31, 234, 1975; COD 2106366). The relaxed volume is 4.1% smaller. In the measured cell, the relaxed fractional coordinates put every atom within 0.17 Å of its measured place. One Sb atom's 3 nearest O in the measured crystal lie at a mean of 1.99 Å, and in the relaxed one the same atoms lie at a mean of 2.04 Å. Either the calculation or the measurement may be at fault, since published coordinates are often much less sure than the cell."], "notes_on_the_results": {"notes": ["Relaxed Sb₅O₇I: space group P2_1/c, 52 atoms in the primitive cell, 18.42 Å³ per atom, 5.88 g/cm³", "Neighbours: Sb1 has 5 O (3 at 2.00 to 2.11, 1 at 2.59 and 1 at 2.91 Å) [SbO₃ trigonal pyramid]. Sb2 has 3 O (1 at 1.98, 1 at 2.00 and 1 at 2.05 Å) [SbO₃ trigonal pyramid]. Sb3 has 5 O (3 at 2.01 to 2.07 and 2 at 2.87 to 3.08 Å), 3 Sb (1 at 3.38, 1 at 3.44 and 1 at 3.64 Å) and 1 I at 3.62 Å [2 more O at 3.61 to 3.63 Å]. Sb4 has 4 O (3 at 2.00 to 2.07 and 1 at 2.67 Å) [SbO₃ trigonal pyramid]. Sb5 has 4 O (3 at 1.99 to 2.11 and 1 at 2.57 Å), 4 Sb at 3.38 to 3.64 Å and 1 I at 3.67 Å [3 more O at 3.14 to 3.49 Å]. O1, O2 and O4 have 3 Sb (2 at 2.00 to 2.07 and 1 at 2.57 to 2.67 Å, the nearest two 114 to 127° apart). O3 has 3 Sb (1 at 2.05 and 2 at 2.11 Å). O5 has 2 Sb at 1.99 and 2.00 Å (132° apart). O6 has 3 Sb (1 at 1.98, 1 at 2.01 and 1 at 2.87 Å, the nearest two 119° apart). O7 has 4 Sb (2 at 2.04, 1 at 2.91 and 1 at 2.98 Å, the nearest two 112° apart). I has 4 O at 3.52 to 3.64 Å and 9 Sb at 3.62 to 3.88 Å. The shortest Sb–Sb distance is 3.37 Å.", "The strongest bonds, judged by their lengths, form layers, and the shortest contact between those is Sb–O at 2.67 Å.", "Formation energy: −1.154 eV per atom, from rhombohedral Sb (space group R-3m), O₂ molecules and solid I₂ (space group Cmce).", "Magnetism: no moments survive from a start with parallel spins.", "Band gap (revPBE+D3): 2.53 eV, direct, at Γ. Spin–orbit coupling, which is left out, may narrow this gap. In our tests on 207 iodides, pooled over methods from PBE and r²SCAN to hybrids and G₀W₀, it took 0.2 eV off the gap in the median, and up to 0.5."]}, "run_times": {"this_calculation": ["The learned potential PET-MAD, first guess at the structure, which DFT may not use (52 atoms): 21 s on 4 vCPUs (AMD EPYC).", "revPBE+D3 single point (52 atoms, 12 k-points, spin-polarised): 24 s on 16 vCPUs (Intel Xeon).", "revPBE+D3 relaxation, 2 runs (52 atoms): 29 s (54 k-points, 2 steps) and 37 s (12 k-points, 12 steps) on 16 vCPUs (Intel Xeon).", "revPBE+D3 single point with band energies, 3 runs (52 atoms, 12 k-points): from 16 s (bands at 10 k-points) to 42 s (bands at 53 k-points) on 16 vCPUs (AMD EPYC), summing to 78 s.", "s-dftd3, D3 dispersion energies at several volumes (52 atoms): 1 s on 4 vCPUs (AMD EPYC).", "Together these used 46 vCPU-minutes."]}}